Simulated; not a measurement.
{"formula": "NbNi4As2", "space_group": "P4_2/mnm", "property": "electric field gradients and quadrupole couplings", "method": {"name": "r²SCAN", "program": "our DFT code", "known_error": "In our tests on 74 crystals, 83 quadrupole couplings of various elements lay typically 10% from the measured ones, and within 25% four times in five, though small ones can be far off."}, "notes": ["The gradients are for atoms at rest. Vzz is the tensor's principal value of largest size. A coupling is the size of eQVzz/h, for the isotope's tabulated quadrupole moment Q (Stone, IAEA, INDC(NDS)-0833, 2021).", "The gradient at Ni is less sure than the known error says. In our repeats of gradients over 0.3 × 10²¹ V/m² that passed our other checks, our DFT code's and VASP's sizes differed by over a quarter at 17 of 48 sites of Ni and 12 of 44 of Ir, against 4% of all others."], "caution": "Some of these results are doubtful; see the notes after them.", "values": {"sites": {"Nb": {"Vzz_1e21_V_per_m2": -2.63, "asymmetry": 0.12, "isotope": "93Nb", "quadrupole_coupling_size_MHz": 20.3, "highest_NQR_line_MHz": 3.38}, "Ni": {"Vzz_1e21_V_per_m2": -3.5, "asymmetry": 0.68, "isotope": "61Ni", "quadrupole_coupling_size_MHz": 13.7, "highest_NQR_line_MHz": 7.37}, "As": {"Vzz_1e21_V_per_m2": -1.79, "asymmetry": 0.47, "Vzz_axis": "along c", "isotope": "75As", "quadrupole_coupling_size_MHz": 13.5, "highest_NQR_line_MHz": 6.98}}}, "structure": {"cell": {"a": 6.95, "c": 3.678}, "sites": [["Nb", "2a", 0, 0, 0], ["Ni", "8i", 0.1598, 0.5879, 0], ["As", "4f", 0.2826, 0.2826, 0]], "relaxed_in": "r²SCAN", "starting_structure": "a calculated one, made by putting other elements into a structure from the Materials Project or the Crystallography Open Database and relaxing it with the learned potential PET-OMat"}, "ground_state": {"method": "r²SCAN", "program": "our DFT code", "energy_above_hull_meV_per_atom": 24, "magnetic_order": "none"}, "notes_on_the_results": {"notes": ["By Löwdin's projections, As's p orbital along the axis of Vzz holds 1.29 electrons, and the two across it 1.28 each on average. These counts move charge from anions to cations, so they compare only between sites with like neighbours, and to about 0.03 electron. In our tests an imbalance of under 0.2 electron followed the gradient poorly.", "At Nb and Ni, a coarser mesh of k-points may change the gradient by up to a quarter, or by 0.04 × 10²¹ V/m² where it is small."]}, "run_times": {"this_property": ["Our DFT code, r²SCAN single point with electric field gradients (14 atoms, 1,078 k-points): 18 s on 16 vCPUs (AMD EPYC).", "Our DFT code, r²SCAN single point with electric field gradients (14 atoms, 504 k-points): 23 s on 4 vCPUs (AMD EPYC).", "Our DFT code, r²SCAN single point (14 atoms, 504 k-points): 30 s on 4 vCPUs (AMD EPYC).", "Together these used 8.3 vCPU-minutes."]}}